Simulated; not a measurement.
{"fragment": "Al(C2H5)3", "formula": "AlC6H15", "face": "Ni₂Al₃(10-11)", "about": "Part of a network of reactions for the thermal atomic layer deposition of Ni2Al3 on itself. The slab was cut from the crystal at rev-vdW-DF2's lattice (a = 4.023, c = 4.895 Å), and is 8.5 Å thick, with its lowest 56% of atoms held and Al outermost. In rev-vdW-DF2 it had the lowest surface energy of 27 endings of 9 low-index faces that aren't polar, each in its smallest cell, at chemical potentials midway between those of the film's equilibria with its two neighbouring solids. In rev-vdW-DF2's tests of this slab with Cl, CO and an adatom, a finer k-mesh than the energies' moved an energy of adsorption by up to 0.01 eV (0.9%), a wider cell (where the site was the same) by 0.01 eV (0.9%), and more held layers by 0.04 eV (2.9%), where the percentages are of those energies' mean size.", "method": "Plane-wave PAW DFT. rev-vdW-DF2 made the structures and vibrations, from starts that learned potentials proposed, and r²SCAN+rVV10, optB88-vdW and RPBE are single points on those structures. optB88-vdW is close kin to rev-vdW-DF2, so their agreement shows little, and RPBE has no dispersion, so it binds large fragments too weakly. A star marks what is adsorbed. Each fragment is alone in its cell on a clean face, where a film that grows is crowded and rough. Energies are electronic, with no zero-point energy unless they say so. The slab is Al60Ni30, with its lowest 50 atoms held, in a cell of 1.21 nm² by 27.5 Å, with a dipole correction. Its k-mesh is 2×2 shifted for structures and 3×3 for energies, which are extrapolated from a Gaussian smearing of 0.2 eV. Each energy had a search for lower electronic states. rev-vdW-DF2's also tested for a magnet, and the other methods have spin only where it found one. Free molecules and solids were relaxed in rev-vdW-DF2 too, in cells and meshes of their own, and each method has one cutoff for them and the slab. Atoms count as bonded within 1.22 times the sum of their covalent radii plus 0.1 Å, and hollows of different stacking aren't told apart. Wavenumbers are with the slab held still, so by the reduced mass the stretch of a bond to one of its atoms is too low, by up to about half where that atom is much the lighter.", "search": "The learned potential PET-MAD relaxed 112 starts, which were made by bringing the free molecule down onto the face, and as that could put its centre on the slab, 72 more that were docked. It then tried 96 changes to the lowest. Another learned potential relaxed 144 more starts. DFT relaxed 5 of the proposed structures.", "known_errors": ["Against 9 binding energies of H, O and small molecules on Ru, Rh and Ir, derived from measurements, the mean absolute error was 0.33 eV (29% of the mean size) in rev-vdW-DF2, 0.49 (43%) in r²SCAN+rVV10, 0.33 (29%) in optB88-vdW and 0.29 (25%) in RPBE. In rev-vdW-DF2, all of them were too strong. RPBE's error is mostly that of NH₃ and two alkanes, which it binds too weakly or not at all. In rev-vdW-DF2, 7 differences between them of over 0.2 eV (0.61 on average) were 25% off, and 100% had the right sign. So rev-vdW-DF2 missed our pass mark (0.2 eV and 25%, with differences under 50% off and 85% right in sign). Trends between faces are barely tested. No measured case had a halogen, a precursor or a large ligand, or was on Mo or a compound.", "In all 26 whole reactions that were checked against tabulated enthalpies (of metal halides, carbonyls and RuO₄), all four methods put the way from the gaseous precursor to the film too far uphill, by a mean 1.6 to 1.9 eV a molecule (47% to 57% of the mean size). Their spread doesn't show this error, and how it's shared among the steps is unknown.", "A random 75 early fragments were searched again, about three times as hard and from another seed. In rev-vdW-DF2 that found a state over 0.1 eV lower (3% of a mean formation energy) in 6 of them, by at most 0.8 eV. The larger ones among them had had about 50 to 65 starts on PET-MAD, where later ones have 112."], "outcome": "No minimum was found in which it stays whole. In rev-vdW-DF2 the lowest of its starts relaxed to Al(C2H5)2* + C2H5*.", "run_times": ["a search for a fragment's poses with the learned potential PET-MAD (112 atoms): 1,895 s on 16 vCPUs (AMD EPYC).", "relaxations with a learned potential, and not DFT (112 atoms): 42 s on one shared H100.", "rev-vdW-DF2 relaxation of a slab, 6 runs (90 to 112 atoms): 31 to 356 s each on 16 vCPUs (AMD EPYC, Intel Xeon).", "rev-vdW-DF2 single point on a slab, with a search for lower electronic states, 2 runs (90 atoms): 22 to 587 s each on 16 vCPUs (AMD EPYC, Intel Xeon).", "r²SCAN+rVV10 single point on a slab, with a search for lower electronic states (90 atoms): 209 s on 16 vCPUs (Intel Xeon).", "optB88-vdW single point on a slab, with a search for lower electronic states (90 atoms): 123 s on 16 vCPUs (Intel Xeon).", "RPBE single point on a slab, with a search for lower electronic states (90 atoms): 205 s on 16 vCPUs (Intel Xeon)."]}